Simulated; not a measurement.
{"material": "rutile TiO₂ with 1 Si for Ti in 8 formula units, as a (110) film clamped to the lattice of MoO₂", "wanted": "its permittivity, soft modes and gap, as a capacitor's dielectric", "series": ["rutile TiO₂ with 1 M for Ti in 8 formula units, as a (110) film clamped to the lattice of MoO₂: M changes", "rutile TiO₂ with 1 Si for Ti in 8 formula units, as a (110) film clamped to the lattice of an electrode: the electrode changes", "rutile TiO₂ with 1 Si for Ti in 8 formula units, as a (hkl) film clamped to the lattice of MoO₂: the film's plane changes"], "method": "Plane-wave PAW DFT in VASP 6.6.1 (a patched build, r10), at 0 K and without spin, in a neutral periodic cell, Ti₇SiO₁₆. It has a cutoff of 600 eV, mostly the GW potentials, a correction for Pulay stress, and 16 k-points, moved a quarter of a step off Γ. The learned potential PET-MAD searched for distortions from 33 shaken starts, and PBEsol relaxed its lowest 3 minima and went on from the lowest. Each functional relaxed the atoms and the lattice itself, and went on downhill wherever a vibration at Γ was unstable, alone or with a strain, whose stiffness was taken from the learned potential. So only distortions with this cell's period were tried. The film is a bulk cell with no surfaces, which can stretch and shear out of its plane. Its strain is counted from the stress-free cell's lattice in the same functional, with the shear that its dopants' order gives it, and is positive in tension. The electrode gives only its lattice, which is relaxed in that functional without spin, in a cell that lets its Mo atoms pair. The misfit is between the two crystals' lattices, each averaged to its ideal phase's symmetry. Force constants are by central differences: along all 69 directions in PBEsol, and along the soft and polar ones (9 in r²SCAN+rVV10 and 10 in the LDA) in the others, with PBEsol's between the rest. Optical permittivities and Born charges are by perturbation theory, which VASP doesn't have for meta-GGAs. So each permittivity that is labelled r²SCAN+rVV10 has that functional's structure and forces, but PBEsol's optical part and Born charges on that structure. For fields of 1 MV/cm, the atoms are relaxed at fixed strain under the field's forces on their zero-field Born charges, with the symmetry that the field leaves. Gaps are on a finer mesh through Γ. A hybrid's is for the r²SCAN+rVV10 structure, as PBEsol's gap there plus the hybrid's change from it on a coarse mesh. The dielectric-dependent hybrid is PBE0 with its share of exact exchange set to 1 over PBEsol's mean optical permittivity there.", "definitions": "Permittivities are relative and at fixed strain, for one domain with classical ions at 0 K, and have no part from moving walls, hopping defects or carriers. a, b and c are the conventional axes of the ideal rutile structure, as this cell deforms them. Where it shears them, values along a, b and c are along the three perpendicular directions that lie nearest to them. A mean is a third of the trace. A numerical range is for every force constant being 0.1 eV/Å² stiffer or softer, and a permittivity is given as over a value where a direction that carries a dipole is too flat to resolve. The permittivity between two fields is the change in electric displacement over the change in field, each applied to the relaxed cell. An axis's soft mode is the lowest transverse vibration that gives at least a tenth of the ions' permittivity along it, or else the one that gives most. Where several give about a tenth, a slight change in the forces can change which that is. Even with no strain, a film's plane can split equal vibrations, and so their share. A negative frequency is an imaginary one. A polar distortion is one that allows a polarisation which the ions on their ideal sites wouldn't, and may be only a dopant's off-centring. Shifts are from the nearest ideal sites, less the anions' mean shift. Their polarisation has no part from the electrons, and includes that of the atoms that move around a dopant or vacancy, which isn't ferroelectricity. Space groups hold within 0.012 Å, and coordinations are Hoppe's effective ones. A cell's framework is the bonds of the cations on Ti's sites, up to 1.3 times each one's mean length. The cell counts as its phase while it keeps most of the ideal framework's bonds, gains few others, and keeps roughly its shape, so it may be tilted, distorted, or rebuilt around a dopant.", "known_errors": ["Against measurements, where the first method is judged by marks that were set beforehand. In these checks alone, a cell with any polar distortion counts as having a 1/ε of 0, since none of the measured crystals is ferroelectric.", "1/ε of rutile, anatase, SnO₂ and GeO₂ at room temperature, in r²SCAN+rVV10, PBEsol and the LDA: 7 values are off by a mean 27%, 31% and 21%, or with signs −23%, −31% and −19% (mark 20%). That misses.", "1/ε of rutile, titanates and BaZrO₃ under 50 K, in r²SCAN+rVV10, PBEsol and the LDA: 6 values are off by a mean 32%, 49% and 31%, or with signs −27%, −49% and −2.7% (mark 20%). That misses.", "1/ε between undoped oxides or their axes, in r²SCAN+rVV10, PBEsol and the LDA: 20 changes are off by 23%, 24% and 26% of their mean size (mark 50%); the sign is right in 20, 20 and 20 of 20 (mark 80%). That passes. Scored again afterwards, with each polar cell's own permittivity: 20 changes are off by 24%, 26% and 26% of their mean size; the sign is right in 20, 19 and 20 of 20.", "1/ε with doping or alloying, in rutile, perovskites and MgO, where Al in rutile has only a sign, in r²SCAN+rVV10, PBEsol and the LDA: 7 changes are off by 132%, 122% and 136% of their mean size (mark 50%); the sign is right in 8, 5 and 7 of 10 (mark 80%). That misses. Scored again afterwards, with each polar cell's own permittivity: 7 changes are off by 62%, 72% and 63% of their mean size; the sign is right in 8, 6 and 7 of 10.", "Anatase's soft mode under strain, with no measurement on strained rutile, in r²SCAN+rVV10, PBEsol and the LDA: 3 changes are off by 113%, 121% and 62% of their mean size (mark 50%); the sign is right in 3, 3 and 3 of 3 (mark 100%). That misses.", "SrTiO₃'s permittivity between ±1 MV/cm at room temperature, from a fit that is probably extrapolated, and which of two directions in rutile a field lowers more, in r²SCAN+rVV10, PBEsol and the LDA: 1 value is off by 39%, 54% and 17%, or with signs 39%, 54% and 17% (mark 30%); the sign is right in 1, 1 and 1 of 1 (mark 100%). That misses.", "Undoped oxides' soft modes at room temperature, in r²SCAN+rVV10, PBEsol and the LDA: 11 values are off by a mean 17%, 27% and 15%, or with signs −14%, −27% and −9% (mark 15%). That misses.", "Lattice constants from rutile to RuO₂, IrO₂ and SnO₂, in r²SCAN+rVV10, PBEsol and the LDA: 6 changes are off by 10%, 17% and 16% of their mean size (mark 20%); the sign is right in 6, 6 and 6 of 6 (mark 100%). That passes.", "Undoped oxides' lattice constants at room temperature, in r²SCAN+rVV10, PBEsol and the LDA: 12 values are off by a mean 0.2%, 0.3% and 1.2%, or with signs −0.2%, −0.3% and −1.2% (mark 0.5%). That passes.", "Undoped oxides' optical permittivity, which for the first method is PBEsol's on its structure, in r²SCAN+rVV10, PBEsol and the LDA: 7 values are off by a mean 15%, 16% and 15%, or with signs 15%, 16% and 15% (mark 10%). That misses.", "Undoped oxides' gaps, mostly optical ones, in HSE06, the dielectric-dependent hybrid, r²SCAN+rVV10, PBEsol and the LDA: 18 values are off by a mean 8%, 6%, 29%, 42% and 40%, or with signs −2.6%, 3.0%, −29%, −42% and −40% (mark 10%); 11 changes are off by 38%, 20%, 38%, 48% and 43% of their mean size (mark 50%); the sign is right in 10, 11, 10, 9 and 10 of 11 (mark 80%). That passes.", "Undoped rutile TiO₂ is much too soft here. Its permittivity in r²SCAN+rVV10 is about 270 along a and 440 along c, against a measured 90 and 167 at room temperature, and 115 and 251 at 4 K (Samara and Peercy). So it probably turns polar too readily with strain or dopants. In PBEsol even the stress-free crystal distorts, by its vibration at (½, ½, ¼), which the real one doesn't.", "A ferroelectric cell's permittivity is that of one frozen domain. So a dopant or strain that makes it more polar can lower it here, and yet raise it at room temperature, by bringing the Curie point nearer. No such permittivity has a check against measurements.", "A finer k-mesh moved a soft mode's force constant by up to 0.1 eV/Å² in rutile, anatase and SrTiO₃, which is about 3% of a permittivity of 100, and 30% of one of 1,000. Equivalent axes can differ by as much. Four cases were repeated whole on finer meshes, which moved their gaps by under 1%.", "In the first 63 repeats in Quantum ESPRESSO, with other potentials, PBEsol's 1/ε differed by a median 3%. Soft crystals differed more: KTaO₃'s permittivity was about 330 here and 2,500 there, and BaO's 109 and 75.", "A doped cell is one arrangement, and not an average over them. So the arrangement, and the cell's shape, can decide the sign of a change, and of a trend with the share.", "The learned potential slightly favours polar forms. Of the first 135 cells that were searched again from another seed, two ended lower, by 1 and 4 meV per formula unit. "], "doubts": ["Some of these results are doubtful; see the notes after them."], "static_permittivity_normal_to_the_film": {"r²SCAN+rVV10": 67.5, "PBEsol": 85.6, "LDA": 61.0}, "static_permittivity_along_a_b_c": {"r²SCAN+rVV10": [53.9, 53.9, 65.5], "PBEsol": [62.5, 62.5, 74.9], "LDA": [49.7, 49.7, 69.5]}, "mean_static_permittivity": {"r²SCAN+rVV10": 57.8, "PBEsol": 66.6, "LDA": 56.3}, "principal_static_permittivities": {"r²SCAN+rVV10": [40.2, 65.6, 67.5], "PBEsol": [39.3, 75.0, 85.6], "LDA": [38.4, 61.0, 69.6]}, "optical_permittivity_along_a_b_c": {"PBEsol on the r²SCAN+rVV10 structure": [5.99, 5.99, 7.65], "PBEsol": [5.98, 5.98, 7.65], "LDA": [6.06, 6.06, 7.7]}, "normal to the film": {"static_permittivity's_numerical_range": {"r²SCAN+rVV10": [65.7, 69.5], "PBEsol": [82.2, 89.6], "LDA": [59.5, 62.6]}, "permittivity_between_fields_of_±1_MV_per_cm": {"r²SCAN+rVV10": 66.6, "PBEsol": 82.6, "LDA": 60.2}, "polarisation_gained_in_each_field_uC_per_cm2": {"r²SCAN+rVV10": [5.81, 5.81], "PBEsol": [7.23, 7.23], "LDA": [5.24, 5.24]}, "energy_stored_in_each_field_J_per_cm3": {"r²SCAN+rVV10": [2.87, 2.87], "PBEsol": [3.54, 3.54], "LDA": [2.59, 2.59]}}, "soft_mode_along_a_b_c_per_cm": {"r²SCAN+rVV10": [102, 102, 143], "PBEsol": [77, 77, 138], "LDA": [170, 170, 142]}, "its_share_of_the_ions'_permittivity": {"r²SCAN+rVV10": [0.11, 0.11, 0.11], "PBEsol": [0.11, 0.11, 0.23], "LDA": [0.31, 0.31, 0.18]}, "the_cell's_lowest_and_highest_optical_vibration_per_cm": {"PBEsol": [25, 826]}, "gap_eV": {"r²SCAN+rVV10": 2.56, "PBEsol": 2.17, "LDA": 2.13, "HSE06": 3.77, "dielectric-dependent hybrid": 3.6}, "dielectric-dependent_hybrid's_share_of_exact_exchange": 0.153, "space_group": {"r²SCAN+rVV10": "Cm, with a polar distortion", "PBEsol": "Cm, with a polar distortion", "LDA": "Cm, with a polar distortion"}, "a_b_c_A": {"r²SCAN+rVV10": [4.705, 4.705, 2.781], "PBEsol": [4.707, 4.707, 2.773], "LDA": [4.674, 4.674, 2.758]}, "angles_deg": {"r²SCAN+rVV10": [90.0, 90.0, 93.3], "PBEsol": [90.0, 90.0, 93.1], "LDA": [90.0, 90.0, 93.4]}, "volume_per_formula_unit_A3": {"r²SCAN+rVV10": 30.73, "PBEsol": 30.67, "LDA": 30.07}, "mean_polar_shift_of_Ti_along_a_b_c_A": {"r²SCAN+rVV10": [0.024, -0.024, -0.006], "PBEsol": [0.025, -0.025, -0.008], "LDA": [0.026, -0.026, -0.007]}, "polarisation_of_the_ions'_shifts_by_formal_charges_uC_per_cm2": {"r²SCAN+rVV10": 3.1, "PBEsol": 2.5, "LDA": 2.3}, "as_a_film": {"normal_along_a_b_c": [0.71, 0.71, 0.0], "electrode's_a_c_A": {"r²SCAN+rVV10": [4.848, 2.781], "PBEsol": [4.846, 2.773], "LDA": [4.814, 2.758]}, "strain_of_a_c_that_sets_the_plane_percent": {"r²SCAN+rVV10": [6.8, -4.81], "PBEsol": [6.48, -4.8], "LDA": [6.83, -4.72]}, "mean_stress_in_the_plane_GPa": {"r²SCAN+rVV10": -6.1, "PBEsol": -6.5, "LDA": -4.8}, "energy_over_the_stress-free_cell_meV_per_formula_unit": {"r²SCAN+rVV10": 130.6, "PBEsol": 119.7, "LDA": 139.2}}, "what_explains_them_in_r²SCAN+rVV10": {"by_element": {"Ti": {"mean_bond_A": 1.921, "shortest_bond_A": 1.791, "coordination": 5.4, "largest_shift_A": 0.28, "mean_PBEsol_born_charge_along_a_b_c_e": [5.3, 5.3, 7.15]}, "Si": {"mean_bond_A": 1.738, "shortest_bond_A": 1.697, "coordination": 5.0, "largest_shift_A": 0.35, "mean_PBEsol_born_charge_along_a_b_c_e": [4.04, 4.04, 5.25]}, "O": {"largest_shift_A": 0.17, "mean_PBEsol_born_charge_along_a_b_c_e": [-2.57, -2.57, -3.46]}}, "framework's_bonds": {"ideal": 48, "lost": 1, "new": 0}, "valence_edge": {"over_the_mean_potential_at_the_oxygen_cores_eV": 122.62, "elements'_shares": {"O": 0.94, "Ti": 0.06}}, "conduction_edge": {"over_the_mean_potential_at_the_oxygen_cores_eV": 125.18, "elements'_shares": {"Ti": 0.94, "O": 0.06}}}, "changes": {"from": "rutile TiO₂ with 1 Si for Ti in 8 formula units, as a (110) film at 0% biaxial strain", "1000 over the static permittivity normal to the film": {"r²SCAN+rVV10": 2.0, "PBEsol": -1.3, "LDA": 3.5, "methods_agree_on_the_sign": "no"}, "1000 over the mean static permittivity": {"r²SCAN+rVV10": 6.9, "PBEsol": 5.8, "LDA": 7.2, "methods_agree_on_the_sign": "yes"}, "the permittivity between fields of ±1 MV/cm normal to the film": {"r²SCAN+rVV10": -13.7, "PBEsol": 5.9, "LDA": -21.1, "methods_agree_on_the_sign": "no"}, "the gap, in eV": {"r²SCAN+rVV10": 0.34, "PBEsol": 0.31, "LDA": 0.32, "HSE06": 0.34, "dielectric-dependent hybrid": 0.46, "methods_agree_on_the_sign": "yes"}}, "a_further_search": "A search three times as long as the first, from another seed, ended no more than 0.5 meV per formula unit lower in PBEsol.", "r²SCAN+rVV10_structure": {"cell_A": [[4.567, 4.567, -0.006], [4.839, -4.839, 0.0], [-4.707, 0.132, -5.558]], "fractional_positions": {"Ti": "0.3717 0.8374 0.7434; 0.8802 0.4203 0.7605; 0.2505 0.2273 0.5010; 0.6253 0.1534 0.2506; 0.0005 0.0084 0.0009; 0.7479 0.7756 0.4959; 0.5018 0.4955 0.0035", "Si": "0.1245 0.5737 0.2491", "O": "0.3774 0.1835 0.7548; 0.3779 0.5696 0.7558; 0.0525 0.7301 0.4738; 0.4213 0.7301 0.4738; 0.1257 0.3268 0.2514; 0.1217 0.9415 0.2435; 0.1972 0.5051 0.0256; 0.8725 0.0689 0.7451; 0.8739 0.6848 0.7477; 0.5586 0.2578 0.5071; 0.9485 0.2578 0.5071; 0.6260 0.4293 0.2521; 0.3016 0.9994 0.9937; 0.6921 0.9994 0.9937; 0.6222 0.8190 0.2444; 0.8283 0.5051 0.0256"}}, "notes_on_the_results": {"doubts": ["The dopants have one of several orientations to the film, the same at every strain. In the stress-free cell, PBEsol's permittivity is 77.4 normal to this plane, and 77.4 to 101 over the planes that are equivalent without dopants or distortions.", "In r²SCAN+rVV10, PBEsol and the LDA the cell is polar, so its permittivity may be a frozen ferroelectric's, and far from that at room temperature."]}, "run_times": ["a search with the learned potential PET-MAD, 4 runs (12 to 24 atoms): 35 to 266 s each on 16 vCPUs (AMD EPYC, Intel Xeon).", "PBEsol relaxation in VASP, 13 runs (12 to 24 atoms): 153 to 534 s each on 16 vCPUs (AMD EPYC, Intel Xeon).", "PBEsol forces on displaced atoms in VASP, 12 runs (24 atoms): 578 to 1,198 s each on 16 vCPUs (AMD EPYC, Intel Xeon).", "r²SCAN+rVV10 relaxation in VASP, 3 runs (12 to 24 atoms): 631 to 950 s each on 16 vCPUs (AMD EPYC).", "PBEsol permittivity and Born charges by perturbation theory in VASP, 3 runs (24 atoms): 1,213 to 1,327 s each on 16 vCPUs (AMD EPYC).", "r²SCAN+rVV10 forces on displaced atoms in VASP, 9 runs (24 atoms): 683 to 893 s each on 16 vCPUs (AMD EPYC).", "r²SCAN+rVV10 relaxation under constant forces in VASP (24 atoms): 1,160 s on 16 vCPUs (AMD EPYC).", "r²SCAN+rVV10 levels on a fine mesh in VASP (24 atoms): 380 s on 16 vCPUs (AMD EPYC).", "PBEsol relaxation under constant forces in VASP (24 atoms): 363 s on 16 vCPUs (AMD EPYC).", "PBEsol levels on a fine mesh in VASP, 3 runs (24 atoms): 146 to 276 s each on 16 vCPUs (AMD EPYC, Intel Xeon).", "LDA relaxation in VASP, 3 runs (12 to 24 atoms): 269 to 377 s each on 16 vCPUs (AMD EPYC, Intel Xeon).", "LDA forces on displaced atoms in VASP, 6 runs (24 atoms): 164 to 665 s each on 16 vCPUs (AMD EPYC, Intel Xeon).", "LDA permittivity and Born charges by perturbation theory in VASP (24 atoms): 858 s on 16 vCPUs (AMD EPYC).", "LDA relaxation under constant forces in VASP (24 atoms): 256 s on 16 vCPUs (AMD EPYC).", "LDA levels on a fine mesh in VASP (24 atoms): 232 s on 16 vCPUs (Intel Xeon).", "HSE06 single point in VASP, 2 runs (24 atoms): 515 to 583 s each on 32 vCPUs (AMD EPYC, Intel Xeon).", "dielectric-dependent hybrid single point in VASP (24 atoms): 651 s on 32 vCPUs (AMD EPYC)."]}